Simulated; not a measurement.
{"formula": "BSe2", "space_group": "P2_1/c", "property": "band gap under pressure", "method": {"name": "r²SCAN+rVV10, from cells of slightly less and more volume with the shape and atoms relaxed, at 0 K", "program": "dft", "known_error": "In our tests of r²SCAN on nine mostly stiff crystals without moments, the gap's dE/d ln V was on average 1.0 eV from the measured one and its dE/dP 7 meV per GPa, though a soft crystal's error per GPa can be many times that."}, "notes": ["Its molecules, chains or layers are only weakly bound to one another, so the modulus, and any slope per GPa, is rough.", "The remaining notes are on the crystal's structure and ground state.", "The gap in r²SCAN+rVV10 is typically 20 to 30% too narrow, by our tests."], "caution": "Some of these results are doubtful; see the notes after them.", "values": {"gap_slope_with_pressure_meV_per_GPa": -76.1, "gap_slope_with_log_volume_eV": 1.02, "least_direct_gap_slope_with_log_volume_eV": 0.85, "hydrostatic_bulk_modulus_GPa": 13.4}, "structure": {"cell": {"a": 7.234, "b": 11.209, "c": 8.024, "beta": 118.05}, "sites": [["B", "4e", 0.0156, 0.1319, 0.251], ["B", "4e", 0.1819, 0.6343, 0.767], ["Se", "4e", 0.0778, 0.1981, 0.7592], ["Se", "4e", 0.2487, 0.5763, 0.2766], ["Se", "4e", 0.251, 0.0348, 0.2758], ["Se", "4e", 0.4047, 0.7371, 0.7879]], "relaxed_in": "r²SCAN+rVV10", "starting_structure": "a calculated one from the Materials Project"}, "ground_state": {"method": "r²SCAN+rVV10", "program": "dft", "energy_above_hull_meV_per_atom": 0, "band_gap_eV": 1.94, "magnetic_order": "none"}, "notes_on_the_results": {"notes": ["With 2% less and more volume (steps of 0.02 in ln V), and the shape and atoms relaxed, the pressure changes by +0.29 and −0.25 GPa, which is a bulk modulus of 13.4 GPa. Each 1% of volume changes a by 0.35%, b by 0.09% and c by 0.55%, and the angles too.", "The r²SCAN+rVV10 gap changes by −22 meV when squeezed and by +19 meV when stretched, so dE/d ln V is 1.02 eV and dE/dP is −76.1 meV per GPa.", "The least direct gap changes by −18 meV when squeezed and by +16 meV when stretched, so its dE/d ln V is 0.85 eV and its dE/dP is −63.3 meV per GPa.", "A slope of under 1 eV in the volume is within the method's error, so even its sign is unsure."]}, "run_times": {"this_property": ["r²SCAN+rVV10 relaxation in a fixed cell (24 atoms, 90 k-points, 4 steps): 4 s on one H100 GPU.", "r²SCAN+rVV10 relaxation in a fixed cell, 8 runs (24 atoms, 90 k-points): from 39 s (1 step) to 85 s (7 steps) on 16 vCPUs, summing to 7.5 min.", "r²SCAN+rVV10 single point with band energies, 3 runs (24 atoms, 18 k-points, bands at 30 k-points): 14 to 22 s each on 16 vCPUs, summing to 57 s.", "Together these used 2.3 vCPU-hours and 4 s of an H100."]}}